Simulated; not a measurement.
{"formula": "Gd5Tc2O12", "space_group": "C2/m", "property": "Mössbauer parameters", "of": {"nucleus": "155Gd"}, "method": {"name": "r²SCAN", "program": "dft", "known_error": "In our tests its isomer shifts missed 17 measured ones by 0.02 mm/s on average, of a range of 0.7."}, "notes": ["The parameters are for atoms at rest. Velocities are for the γ ray of 86.5 keV. The coupling is eQVzz, for the ground level's tabulated quadrupole moment Q of +1270 mb (Stone, IAEA, INDC(NDS)-0833, 2021). A site's number counts its element's sites in the structure's order.", "The isomer shift is against a source in SmPd₃, from the density at the nucleus by a straight line that is fitted to the measured shifts of 17 sites. Thirteen of those sites are in closely related silicides, and none is in an oxide. In our tests on three metals, Vzz was 0.4 to 1.6 times the measured one.", "Spin–orbit coupling is left out, which can move the gradients at and beside Gd. In our tests it moved some heavy elements' by next to nothing, and Bi's in Bi₂Se₃ by over half.", "The gradients are those of the magnetic state, whose order, uneven filling of the orbitals or slight distortion can give a site a gradient or an asymmetry that the structure's symmetry forbids.", "Where the asymmetry is near 1, the signs and Vzz's axis say little.", "The remaining notes are on the crystal's structure and ground state.", "r²SCAN can choose the wrong magnetic order, or give one to a crystal that really has none."], "caution": "The crystal's structure or ground state is in some doubt; see the notes after the results.", "values": {"sites": {"Gd1": {"isomer_shift_mm_per_s": 0.52, "quadrupole_coupling_mm_per_s": -7.58, "Vzz_1e21_V_per_m2": -17.2, "asymmetry": 0.91, "Vzz_axis": "at 86° to its shortest bond (to O)"}, "Gd2": {"isomer_shift_mm_per_s": 0.53, "quadrupole_coupling_mm_per_s": -2.1, "Vzz_1e21_V_per_m2": -4.76, "asymmetry": 0.58, "Vzz_axis": "at 45° to its shortest bond (to O)"}, "Gd3": {"isomer_shift_mm_per_s": 0.51, "quadrupole_coupling_mm_per_s": -2.33, "Vzz_1e21_V_per_m2": -5.29, "asymmetry": 0.53, "Vzz_axis": "at 48° to its shortest bond (to O)"}}, "mean_isomer_shift_mm_per_s": 0.52}, "structure": {"cell": {"a": 12.527, "b": 5.715, "c": 7.547, "beta": 107.78}, "sites": [["Gd", "2a", 0, 0, 0], ["Gd", "4i", 0.3051, 0, 0.1428], ["Gd", "4i", 0.3129, 0, 0.6709], ["Tc", "4h", 0, 0.2216, 0.5], ["O", "4i", -0.0002, 0, 0.3012], ["O", "4i", 0.499, 0, 0.3265], ["O", "8j", 0.1545, 0.2515, 0.0755], ["O", "8j", 0.1621, 0.2508, 0.5812]], "relaxed_in": "r²SCAN", "starting_structure": "a guess, made by putting other elements into another crystal's structure, and relaxing or resizing it with learned potentials"}, "ground_state": {"method": "r²SCAN", "program": "dft", "energy_above_hull_meV_per_atom": 0, "magnetic_order": "antiferromagnetic"}, "notes_on_the_results": {"notes": ["No hyperfine field is given, since in our tests at Eu and Gd its contact part was 3 to 8 times the whole measured field.", "The remaining notes are on the crystal's structure and ground state.", "Without a U, the gap in r²SCAN of a compound with moments on an open d shell can be several times too narrow."]}, "run_times": {"this_property": ["r²SCAN single point with electric field gradients (38 atoms, 90 k-points, spin-polarised): 91 s on 16 vCPUs (AMD EPYC)."]}}